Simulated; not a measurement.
{"series": "Binding of L, with a charge of −1, to give Sb(V) with 6 × L, at a net charge of −1", "what_changes": "the ligand L", "about": "These values are gathered from the members' own records, and the series may have further members that aren't given here. A pair of members is compared in the methods that have both. The methods disagree on it if two put it in opposite orders, each by more than any stated margin, and it's otherwise too close to tell if one is within that margin. Signs are counted likewise. A percentage is null where the mean size is within the margin. Agreement between methods doesn't show that they're right.", "quantities": [{"quantity": "log₁₀ K of binding, with no outer waters", "methods_and_checks": ["Single points in def2-TZVPD and SMD water, with any CCSD(T) in a local approximation (DLPNO) and near its basis limit, on B3LYP-D4's structures and vibrations of the lowest forms that a learned potential proposed, at 25 °C. Each species' form was chosen by ωB97M-V, allowing for outer waters, and so needn't be its lowest without them, or in another method. Against 553 binding constants that were measured, or follow from measured constants, ωB97M-V's values with no outer waters were 9.3 powers of ten off on average (185% of their mean size), with a mean error of +9.3. The other methods' average misses were: PBE0-D3(BJ) 10.0, r²SCAN-D4 10.1, LC-ωPBE-D3(BJ) 10.4, CCSD(T) 9.1 (on 188). Between like-charged cases that differ only in the ion or the ligand, the 2741 changes were off by 121% of their measured mean size, and 93% of the 1754 of a power of ten or more had the right sign. Within one oxidation state, the 2708 changes were off by 120% of their measured mean size, and 93% of the 1736 of a power of ten or more had the right sign. The check of ωB97M-V, whose marks were 2 powers of ten, 50% and 85%, was missed."], "members": [{"member": "chloride, as Cl⁻", "note": "[SbCl₅(H₂O)] + Cl⁻ ⇌ [SbCl₆]⁻ + H₂O.", "ωB97M-V": 14.4, "PBE0-D3(BJ)": 15.5, "r²SCAN-D4": 15.1, "LC-ωPBE-D3(BJ)": 14.8, "CCSD(T)": 15.9}, {"member": "fluoride, as F⁻", "note": "[SbF₅(H₂O)] + F⁻ ⇌ [SbF₆]⁻ + H₂O.", "ωB97M-V": 28.0, "PBE0-D3(BJ)": 28.0, "r²SCAN-D4": 28.9, "LC-ωPBE-D3(BJ)": 27.4, "CCSD(T)": 29.9}], "agreement": {"margin": 0.5, "all methods": {"on_each_member's_sign": {"agree": 2, "disagree": 0}, "on_each_pair's_order": {"agree": 1, "disagree": 0}}, "PBE0-D3(BJ) against ωB97M-V": {"on_each_member's_sign": {"agree": 2, "disagree": 0}, "on_each_pair's_order": {"agree": 1, "disagree": 0}, "mean_difference": 0.55, "mean_absolute_difference_as_percent_of_the_mean_size": 2.6, "mean_absolute_difference_in_changes_between_members_as_percent_of_their_mean_size": 8.1}, "r²SCAN-D4 against ωB97M-V": {"on_each_member's_sign": {"agree": 2, "disagree": 0}, "on_each_pair's_order": {"agree": 1, "disagree": 0}, "mean_difference": 0.8, "mean_absolute_difference_as_percent_of_the_mean_size": 3.8, "mean_absolute_difference_in_changes_between_members_as_percent_of_their_mean_size": 1.5}, "LC-ωPBE-D3(BJ) against ωB97M-V": {"on_each_member's_sign": {"agree": 2, "disagree": 0}, "on_each_pair's_order": {"agree": 1, "disagree": 0}, "mean_difference": -0.1, "mean_absolute_difference_as_percent_of_the_mean_size": 2.4, "mean_absolute_difference_in_changes_between_members_as_percent_of_their_mean_size": 7.4}, "CCSD(T) against ωB97M-V": {"on_each_member's_sign": {"agree": 2, "disagree": 0}, "on_each_pair's_order": {"agree": 1, "disagree": 0}, "mean_difference": 1.7, "mean_absolute_difference_as_percent_of_the_mean_size": 8.0, "mean_absolute_difference_in_changes_between_members_as_percent_of_their_mean_size": 2.9}}}, {"quantity": "the product's shortest bond from the centre to that ligand, in Å", "methods_and_checks": ["B3LYP-D4 in C-PCM water, with no outer waters. Each species' form was chosen by ωB97M-V, allowing for outer waters, and so needn't be its lowest without them, or in another method."], "members": [{"member": "chloride, as Cl⁻", "note": "In [SbCl₆]⁻.", "B3LYP-D4": 2.429}, {"member": "fluoride, as F⁻", "note": "In [SbF₆]⁻.", "B3LYP-D4": 1.931}]}]}